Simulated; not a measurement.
{"property": "adsorption energy beyond DFT", "adsorbate": "AlMe3", "adsorbate_name": "trimethylaluminium", "adsorbate_formula": "C3H9Al", "surface": "bare hexagonal La₂O₃(0001)", "series": ["Adsorption of the methylaluminium chlorides on bare hexagonal La₂O₃(0001), changing the number of Cl", "Adsorption of compounds of Al on bare hexagonal La₂O₃(0001), changing the ligands", "Adsorption of the compounds MMe3 on bare hexagonal La₂O₃(0001), changing the central atom M", "Adsorption of AlMe3 on bare oxides, changing the oxide", "Adsorption of AlMe3 on hexagonal La₂O₃(0001), changing how the surface is ended"], "definition": "The energy of the slab with one adsorbate, less those of the relaxed clean slab and the free adsorbate, so that a negative one means binding. It has no zero-point, thermal or spin–orbit term.", "slab": "The slab was cut from the bulk crystal, with 2 layers of five planes, of which the lowest is held. Its back is bare and relaxed. Its cell has 54 O and 36 La, and one adsorbate on one side, which is 0.83 per nm².", "structures": "A value beyond DFT is from single points on r²SCAN+rVV10's lattice and structures, and not at its own minimum. The structure with the adsorbate is the lowest found in which it stays whole, from poses that learned potentials proposed. Its Al is bonded to 1 O of the surface; 3 of its C are each bonded to 1 La of the surface.", "methods": {"RPA": "Exact exchange and the RPA's correlation on PBEsol's orbitals, with PAW, cutoffs of 570 eV for the orbitals and 200 eV for the response, and the DFT code's own corrections for that cutoff and for the mesh. It takes the whole slab, without spin, in a cell 24 Å high, with the Γ point, and the free adsorbate in a box. rSE adds renormalised single excitations.", "the functionals": "Plane-wave PAW DFT, with a dipole correction and Gaussian smearing of 0.01 eV, extrapolated to none. r²SCAN+rVV10 relaxed the slabs at a cutoff of 570 eV with the Γ point. rev-vdW-DF2, RPBE-D3, HSE06-D3 and ωB97M-V are self-consistent single points on those structures, at 510 eV (570 for ωB97M-V). D3 is the dftd3 library's, with zero damping for RPBE and Becke–Johnson damping for HSE06. The free adsorbate is in a box, at Γ, relaxed from a conformer that the learned potential OrbMol chose. The DFT code's cutoffs are the middle of a smooth edge, and its single points have its search for lower electronic states. The slab's runs have no spin, and that with the adsorbate was tested for a magnetic state."}, "known_errors": {"beyond DFT": "This sort of face and adsorbate is unchecked against measurements. Against 13 measured energies of small molecules on bare TiO₂, RPA+rSE erred by 0.23 eV (29%) on average, nearly all by binding too strongly, which missed our marks; RPA erred by 0.06 eV (8%) on average, which met our marks; r²SCAN+rVV10 erred by 0.14 eV (18%) in the same cases. rSE can overshoot in bonds to a metal with an empty d shell. In 76 adsorptions on covalent faces, mostly weak ones (with a median of 0.4 eV), correcting a cluster to CCSD(T) moved RPA+rSE by 0.03 eV (6%) on average, and the RPA alone lay 0.09 eV (17%) from the result. In tests of convergence alone, a finer mesh or a higher response cutoff moved the RPA by 0.01 eV (1%) on average.", "the functionals": "Against 25 measured energies of small molecules on bare MgO, TiO₂ and ZnO, r²SCAN+rVV10 passed our check. It missed them by 0.12 eV on average (20% of their mean), always binding too strongly, and changes between like cases by 0.08 eV (23%). The other methods' errors in the energies were 9% in rev-vdW-DF2, 17% in RPBE-D3, 24% in HSE06-D3 and 19% in ωB97M-V. None of those adsorbates had Al, so this case counts as unchecked. In 76 adsorptions of molecules on silicon and, less often, its oxide and nitride, mostly weak ones, the mean differences from our values corrected to CCSD(T) were 8% (0.05 eV) for r²SCAN+rVV10, 10% for rev-vdW-DF2, 12% for ωB97M-V, 15% for RPBE-D3 and 17% for HSE06-D3. In 70 random cases, two searches that were at least as thorough as this one differed by over 0.05 eV in five (by up to 1.2 eV, or about 50%), and in a sixth only one of them found a minimum with the molecule whole. So a lower structure is missed in a few per cent or more. In 25 cases, 1.3 to 2 times the area moved the energy by 0.02 eV on average (1%), and 0.19 at most. In 27 cases on nine crystalline faces, a slab half as thick again moved it by 0.01 eV on average (1%) and 0.08 at most, but on rutile TiO₂(110) the thickness moved it by up to 0.3 eV (12%)."}, "notes": ["The energies count from a single molecule, but its vapour can be largely dimers or larger clusters, from which it would bind less strongly."], "adsorption_energy_eV": {"RPA+rSE": -2.36, "RPA": -2.28, "r²SCAN+rVV10": -2.55, "rev-vdW-DF2": -2.15, "RPBE-D3": -1.95, "HSE06-D3": -2.81, "ωB97M-V": -2.56}, "agreement": "All the methods agree on the sign.", "parts_of_RPA+rSE_eV": {"without_correlation": -1.29, "RPA_correlation": -0.99, "single_excitations": -0.08}, "structure": {"about": "In Å, from the slab's nearest atom, with z along the outward normal.", "cell_ang": [[11.786, 0.0, 0.0], [-5.893, 10.207, 0.0], [0.0, 0.0, 31.0]], "adsorbate": ["Al 0.00 0.00 1.81", "C 1.67 -0.96 2.36", "H 1.74 -2.03 2.09", "H 1.66 -0.96 3.46", "H 2.62 -0.49 2.09", "C 0.00 1.93 2.36", "H 0.89 2.52 2.09", "H 0.00 1.92 3.46", "H -0.89 2.52 2.09", "C -1.67 -0.96 2.36", "H -2.62 -0.49 2.09", "H -1.74 -2.03 2.09", "H -1.66 -0.96 3.46"], "nearest_atoms_of_the_slab": ["O 0.00 0.00 0.00", "O 3.96 0.01 -0.14", "O -1.99 3.42 -0.14", "O 1.97 -3.43 -0.14", "O -1.97 -3.43 -0.14", "O 1.99 3.42 -0.14", "O -3.96 0.01 -0.14", "La 2.03 -1.17 -0.66", "La 0.00 2.34 -0.66", "La -2.03 -1.17 -0.66"]}, "run_times": ["the RPA on PBEsol's orbitals, in the DFT code, 2 runs (90 to 103 atoms): 56 to 57 s each on one H200.", "the RPA on PBEsol's orbitals, for the free adsorbate, in the DFT code (13 atoms): 27 s on one H100."]}